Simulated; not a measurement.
{"formula": "BaV3O8", "space_group": "P-1", "property": "dielectric response", "method": {"name": "r²SCAN+U (U = 1 eV on V) finite displacements for the vibrations and the Born charges, by forces and Berry phases, and HSE06 perturbation theory for the electronic permittivity, at 0 K, in its magnetic order", "program": "dft", "known_error": "In our tests of this method on magnetic insulators in which HSE06 gave a value, most of them with a U, the electronic permittivity was typically 5% from the measured one (12 crystals, whose mean errors reached 10%), and the static one typically 7% (15, many measured at room temperature, whose mean errors reached 21%)."}, "notes": ["Perturbation theory here doesn't take r²SCAN with spin, so the electronic permittivity is HSE06's, on the same structure.", "The indices and the reflectance, at normal incidence, hold well below the gap and above the vibrations, and the polarisability is by Clausius and Mossotti's relation. A single permittivity is a mean over directions, and the single index and the reflectance follow from the mean electronic permittivity. The principal indices are listed lowest first, and the birefringence is their spread.", "Tensors have x along a and y in the plane of a and b, and a Born tensor is that of the atom at its site's listed position, with a row for each direction of the field. An element's sites are numbered in the structure's order.", "The listed frequencies are harmonic, at Γ and transverse, with each degenerate set given once. Stability away from Γ wasn't calculated.", "The remaining notes are on the crystal's structure and ground state.", "r²SCAN+U can choose the wrong magnetic order, or give one to a crystal that really has none.", "A U can give moments to a compound with one d electron that really has none, as it does the metal SrVO₃, and VO₂, whose ions really pair.", "With a U, an order of the d orbitals can distort a crystal far more than it really does."], "caution": "Some of these results are doubtful; see the notes after them.", "values": {"static_permittivity": 24.3, "electronic_permittivity": 4.47, "ionic_permittivity": 19.8, "refractive_index": 2.12, "principal_refractive_indices": [2.027, 2.114, 2.202], "birefringence": 0.175, "reflectance_below_the_gap": 0.128, "electronic_polarisability_Å3_per_formula_unit": 20.5, "static_permittivity_tensor": [[30.8, -5.8, 5.7], [-5.8, 23.7, -1.0], [5.7, -1.0, 18.4]], "electronic_permittivity_tensor": [[4.8, -0.07, 0.15], [-0.07, 4.48, -0.05], [0.15, -0.05, 4.14]], "born_charges_e": [{"site": "Ba", "mean": 2.93, "tensor": [[2.92, 0.02, 0.15], [0.02, 2.82, -0.11], [-0.04, -0.03, 3.04]]}, {"site": "V1", "mean": 6.38, "tensor": [[7.74, 1.69, 0.87], [-2.64, 6.16, -0.19], [0.88, 0, 5.24]]}, {"site": "V2", "mean": 4.45, "tensor": [[4.92, -1.11, 0.06], [0.86, 4.64, 0], [0.14, -0.1, 3.78]]}, {"site": "O1", "mean": -2.27, "tensor": [[-3.82, -1.01, 1.26], [-0.98, -1.53, 0.9], [0.83, 0.65, -1.46]]}, {"site": "O2", "mean": -2.73, "tensor": [[-4.02, 1.52, -1.88], [1.72, -2.35, 0.82], [-1.46, 0.62, -1.81]]}, {"site": "O3", "mean": -1.83, "tensor": [[-1.11, 0.03, -0.05], [-0.01, -1.13, -0.07], [0.04, -0.07, -3.26]]}, {"site": "O4", "mean": -2.27, "tensor": [[-1.29, -0.29, 0.1], [-0.28, -4.12, -1.5], [0.03, -1.08, -1.4]]}], "infrared_active_frequencies_cm-1": [71, 81, 89, 159, 172, 212, 237, 254, 303, 314, 343, 427, 431, 476, 685, 750, 805, 907], "permittivity_that_each_adds": [4.14, 1.46, 1.24, 1.25, 0.59, 3.89, 0.91, 1.63, 0.76, 0.18, 0.53, 0.5, 0.38, 0.67, 0.68, 0.6, 0.35, 0.06], "other_optical_frequencies_cm-1": [136, 142, 179, 211, 228, 351, 373, 378, 398, 436, 443, 675, 767, 886, 943], "highest_polar_longitudinal_frequency_cm-1": 966}, "structure": {"cell": {"a": 5.028, "b": 5.046, "c": 7.808, "alpha": 89.72, "beta": 71.23, "gamma": 60.32}, "sites": [["Ba", "1a", 0, 0, 0], ["V", "1g", 0, 0.5, 0.5], ["V", "2i", 0.4769, 0.7651, 0.2842], ["O", "2i", 0.1216, 0.758, 0.3437], ["O", "2i", 0.2156, 0.5245, 0.6477], ["O", "2i", 0.3642, 0.3169, 0.9441], ["O", "2i", 0.4076, 0.1292, 0.3394]], "relaxed_in": "r²SCAN+U (U = 1 eV on V)", "starting_structure": "a calculated one from the Alexandria database"}, "ground_state": {"method": "r²SCAN+U", "program": "dft", "energy_above_hull_meV_per_atom": 54, "magnetic_order": "ferromagnetic", "kind_of_order_is_decided_in_this_method": false}, "notes_on_the_results": {"notes": ["Of the 19.8 that the ions add to the mean permittivity, 4.14 comes from the vibration at 71 cm⁻¹ (kinetic energy 66% Ba, 21% O and 13% V), 3.89 from that at 212 cm⁻¹ (57% V and 43% O) and 1.63 from that at 254 cm⁻¹ (68% V and 32% O). The polar vibrations' mean frequency, weighted by what each adds and taken over inverse squares, is 118 cm⁻¹.", "The lowest optical vibration's kinetic energy is 66% Ba, 21% O and 13% V, and the highest one's 72% O and 28% V.", "Where the gap without exact exchange is narrow or closed, as it is here, HSE06's electronic permittivity can be far off.", "The structure's symmetry forbids piezoelectricity.", "For comparison, the crystal was relaxed again and calculated wholly in PBEsol, with a U of 2.4 eV on V. Its volume there is 1.8% smaller. Its gap on the k-mesh is then 1.14 eV. That gives a mean electronic permittivity of 5.34 and a static one of 26.2, with the lowest vibration at 65 cm⁻¹. That relaxation, and any run in PBEsol with phonons or Berry phases, count in this record's times, but not in its values.", "The remaining notes are on the crystal's structure and ground state.", "The crystal's relaxation began in space group R-3 with 12 atoms in the primitive cell, and didn't keep that symmetry.", "The crystal lies 54 meV per atom above another structure of this formula, one from the Materials Project in space group P2_1/m.", "The magnetic order is undecided, since the lowest states are too close to rank with confidence."]}, "run_times": {"this_property": ["r²SCAN+U finite-difference Γ-point phonons with their ground state (12 atoms, 144 k-points, spin-polarised): 7.0 min on 16 vCPUs (AMD EPYC).", "r²SCAN+U single point with Berry-phase polarisation, 37 runs (12 atoms, 320 k-points, spin-polarised): 21 to 51 s each on 16 vCPUs (AMD EPYC), summing to 24 min.", "HSE06 single point (12 atoms, 60 k-points, spin-polarised): 5.7 min on 16 vCPUs (AMD EPYC).", "HSE06 DFPT permittivity and Born charges with their ground state (12 atoms, 60 k-points, further k-points of its own for the field's response, spin-polarised): 4.2 min on 32 vCPUs (AMD EPYC).", "PBEsol+U single point, 4 runs (12 atoms, spin-polarised): from 10 s (32 k-points, light settings) to 15 s (75 k-points) on 4 vCPUs (AMD EPYC), summing to 47 s.", "PBEsol+U search for the lowest filling of the orbitals, 2 runs (12 atoms, 18 k-points, spin-polarised, light settings): 8 to 55 s each on 4 vCPUs (AMD EPYC).", "PBEsol+U relaxation, 2 runs (12 atoms, spin-polarised): 15 s (75 k-points, 10 steps) and 21 s (256 k-points, 2 steps) on 16 vCPUs (AMD EPYC).", "PBEsol+U single point with band energies, 2 runs (12 atoms, 256 k-points, spin-polarised): 18 s (bands at 52 k-points) and 24 s (bands at 195 k-points) on 16 vCPUs (AMD EPYC).", "PBEsol+U DFPT Γ-point phonons, permittivity and Born charges with their ground state (12 atoms, 144 k-points, further k-points of its own for the field's response, spin-polarised): 2.3 min on 16 vCPUs (AMD EPYC).", "Together these used 13 vCPU-hours."]}}